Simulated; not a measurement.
{"material": "amorphous B₅₃C₄₀Si₇ at 2.475 g/cm³", "family": "covalent amorphous films", "design": {"base": "B", "second": "C", "second_percent": 40, "third": "Si", "third_percent": 7, "fourth": null, "fourth_percent": 0, "packing": 90}, "nominal_atomic_percent": {"B": 53.0, "C": 40.0, "Si": 7.0}, "method": "One cell of this glass, which learned potentials quenched from the melt and DFT then relaxed. One cell's values scatter about the glass's. Springs hindered gas molecules from forming while it was hot, and where there is Si they also hinder any O from bonding to C or H. The density is an input. So fast a quench leaves far more dangling bonds than a real film has, and the composition may really crystallise or unmix. VASP then calculated the cells in r²SCAN+rVV10 at one k-point, without spin. A cell counts as relaxed if no force is over 0.15 eV/Å. A learned potential proposes how the ions follow a strain or a field, and directions in which it slides are pinned. That can leave one cell's modulus a fifth too high. The moduli are Voigt's averages, an upper bound. Neighbours are counted within 0.4 Å of the sum of their covalent radii but not across four-membered rings, and their means are over the atoms other than hydrogen. The mean bond length averages each kind of bond's median, and leaves out bonds to hydrogen. The formation energy is from the elements' crystals and molecules, whose runs had their own cutoff and k-meshes, with no correction. The electrons' responses are plain r²SCAN's. The spectrum is of independent electrons on a finer mesh, with the empty bands raised by HSE06's shift. The index is at 633 nm, from ε∞ in a finite field, with that spectrum's dispersion. A defect's absorption can pull a cell's index below √ε∞.", "check_against_measurements": {"summary": "Against measurements on deposited films, at their measured densities, this method's mean error, and its root-mean-square error in a change, were: Young's modulus 15% high and 31% (9 cases, and 4 with no value); index 31% high and 76% (10 cases, and 7 with no value); dielectric constant κ 4% low and 23% (13 cases, and 1 with no value). Over amorphous materials of all sorts, they were 1% high and 2% for 50 bond lengths, and 1% high and 13% for 53 coordination numbers. The index did no better than predicting no change. No formation energy or thermal conductivity was compared.", "properties": {"Young's modulus": {"bar": "missed, with an error in a change of 31%, against a bar of 22% and 143% for predicting no change", "least_change_taken_as_resolved": "37%"}, "dielectric constant κ": {"bar": "missed, with an error in a change of 23%, against a bar of 15% and 40% for predicting no change", "least_change_taken_as_resolved": "27%"}, "mean bond length": {"bar": "missed, with an error in a change of 2.7% among films, against a bar of 2% and 22% for predicting no change", "least_change_taken_as_resolved": "4%"}, "mean coordination number": {"bar": "missed, with an error in a change of 13% (15% among films), against a bar of 10% and 69% for predicting no change", "least_change_taken_as_resolved": "17%"}}, "failed": {"refractive index": "an error in a change of 76%, against a bar of 3.5% and 18% for predicting no change"}}, "atoms_in_the_cell": {"B": 52, "C": 39, "Si": 7}, "density_g_per_cm3": 2.475, "youngs_modulus_gpa": 296.818, "mean_coordination": 3.959, "mean_bond_length_angstrom": 1.683, "formation_energy_ev_per_atom": 0.199, "pressure_gpa": -2.813, "static_dielectric_constant": 10.666, "refractive_index": 3.091, "bulk_modulus_gpa": 202.864, "shear_modulus_gpa": 118.147, "electronic_dielectric_constant": 7.699, "hse06_gap_between_levels_at_gamma_ev": 1.949, "failures": [], "structure_from_the_learned_potential": {"cubic_cell_side_angstrom": 9.373, "positions_angstrom": {"B": [[3.519, 6.298, 6.437], [7.169, 8.641, 6.702], [1.29, 4.915, 4.221], [0.675, 4.36, 1.765], [3.138, 6.971, 4.868], [9.12, 0.476, 4.727], [3.137, 3.495, 6.039], [1.866, 5.562, 9.085], [1.545, 4.129, 5.768], [5.293, 2.929, 9.045], [4.182, 1.072, 1.1], [2.762, 8.518, 1.429], [1.783, 6.584, 3.948], [5.027, 7.948, 0.537], [1.869, 0.764, 8.515], [6.108, 3.988, 5.08], [6.004, 0.609, 8.572], [3.162, 4.793, 7.108], [0.276, 7.256, 3.656], [5.808, 6.719, 7.991], [7.506, 3.515, 0.621], [8.623, 5.942, 3.168], [4.929, 8.06, 5.887], [0.912, 2.661, 1.009], [0.179, 5.342, 0.18], [4.178, 2.524, 4.491], [0.589, 8.55, 6.951], [5.965, 3.414, 2.669], [4.123, 5.355, 5.024], [8.275, 2.956, 5.692], [2.741, 3.957, 4.387], [0.731, 7.871, 0.0], [4.194, 1.408, 7.221], [3.071, 5.524, 3.546], [2.321, 1.603, 2.764], [3.278, 5.892, 0.719], [8.451, 6.632, 7.55], [4.368, 9.279, 3.488], [5.861, 5.253, 0.647], [8.556, 0.028, 8.946], [6.503, 6.408, 5.75], [3.634, 8.176, 8.251], [6.831, 4.57, 7.584], [3.746, 3.518, 2.032], [2.936, 3.215, 9.25], [1.415, 6.211, 5.645], [6.572, 1.536, 4.144], [0.075, 1.644, 6.503], [6.062, 5.72, 3.216], [6.833, 2.373, 7.161], [1.28, 6.835, 2.211], [0.81, 6.438, 8.216]], "C": [[5.295, 0.141, 0.482], [4.537, 7.342, 7.246], [6.967, 3.625, 6.316], [8.11, 1.762, 4.609], [5.375, 4.85, 2.109], [3.323, 0.399, 2.282], [6.002, 0.253, 3.356], [3.172, 0.251, 7.748], [3.829, 8.518, 4.846], [9.353, 4.517, 3.242], [6.364, 4.13, 9.036], [4.166, 2.61, 0.745], [3.636, 1.984, 5.89], [1.257, 8.15, 1.445], [7.159, 2.683, 1.885], [6.536, 7.984, 5.549], [3.124, 2.809, 3.349], [3.067, 4.696, 8.717], [8.955, 8.642, 3.812], [8.152, 1.55, 7.491], [5.691, 2.836, 4.117], [0.774, 0.379, 5.899], [1.693, 2.247, 9.042], [7.016, 6.07, 7.157], [7.441, 0.151, 7.858], [8.866, 6.737, 9.136], [3.54, 7.566, 0.441], [3.77, 5.118, 2.086], [0.354, 3.211, 6.377], [5.735, 5.475, 4.749], [5.544, 1.886, 7.881], [0.751, 1.729, 2.298], [7.254, 6.64, 2.794], [1.424, 5.591, 1.27], [5.991, 6.781, 0.184], [9.018, 3.847, 0.365], [0.653, 9.09, 8.436], [8.033, 9.178, 1.059], [0.471, 6.958, 6.755]], "Si": [[0.115, 9.365, 2.157], [6.633, 0.819, 1.678], [7.551, 7.313, 0.983], [2.69, 0.372, 5.869], [8.721, 2.734, 3.087], [7.154, 8.241, 3.814], [0.186, 2.916, 8.209]]}}, "structure_relaxed_by_dft": {"cubic_cell_side_angstrom": 9.373, "positions_angstrom": {"B": [[3.448, 6.332, 6.447], [7.149, 8.737, 6.641], [1.252, 4.893, 4.236], [0.437, 4.476, 1.793], [3.112, 6.984, 4.891], [9.134, 0.463, 4.753], [3.22, 3.577, 6.013], [1.837, 5.594, 9.127], [1.553, 4.099, 5.763], [5.334, 2.942, 9.028], [4.192, 1.085, 1.059], [2.786, 8.49, 1.419], [1.748, 6.581, 3.953], [5.052, 7.966, 0.547], [1.898, 0.768, 8.515], [6.112, 3.992, 5.091], [6.045, 0.633, 8.563], [3.184, 4.848, 7.147], [0.265, 7.262, 3.697], [5.785, 6.736, 8.011], [7.505, 3.47, 0.646], [8.577, 5.956, 3.185], [4.914, 8.083, 5.862], [0.821, 2.516, 0.946], [0.164, 5.29, 0.137], [4.21, 2.525, 4.473], [0.596, 8.528, 6.953], [5.942, 3.351, 2.68], [4.07, 5.253, 5.039], [8.26, 2.932, 5.754], [2.774, 3.977, 4.371], [0.837, 7.799, 9.364], [4.221, 1.443, 7.208], [3.025, 5.541, 3.521], [2.353, 1.617, 2.725], [3.445, 5.904, 0.607], [8.4, 6.592, 7.558], [4.364, 9.304, 3.451], [5.861, 5.227, 0.654], [8.58, 9.296, 8.928], [6.434, 6.419, 5.757], [3.651, 8.218, 8.259], [6.855, 4.578, 7.59], [3.855, 3.573, 2.036], [2.992, 3.264, 9.27], [1.265, 6.283, 5.556], [6.581, 1.523, 4.175], [0.125, 1.634, 6.512], [6.016, 5.678, 3.231], [6.878, 2.408, 7.147], [1.238, 6.769, 2.251], [0.832, 6.469, 8.212]], "C": [[5.328, 0.154, 0.472], [4.519, 7.365, 7.23], [6.984, 3.665, 6.31], [8.112, 1.732, 4.649], [5.345, 4.788, 2.104], [3.312, 0.406, 2.223], [5.974, 0.273, 3.347], [3.192, 0.286, 7.745], [3.821, 8.537, 4.809], [9.279, 4.51, 3.304], [6.43, 4.116, 9.048], [4.195, 2.621, 0.701], [3.655, 2.008, 5.876], [1.274, 8.078, 1.462], [7.145, 2.65, 1.897], [6.519, 8.004, 5.545], [3.176, 2.816, 3.326], [3.133, 4.771, 8.763], [8.938, 8.661, 3.804], [8.213, 1.599, 7.518], [5.732, 2.825, 4.144], [0.784, 0.363, 5.909], [1.717, 2.247, 9.067], [6.97, 6.079, 7.165], [7.475, 0.178, 7.835], [8.831, 6.679, 9.111], [3.57, 7.575, 0.404], [3.747, 5.172, 2.061], [0.374, 3.213, 6.402], [5.686, 5.47, 4.757], [5.587, 1.913, 7.856], [0.749, 1.746, 2.291], [7.205, 6.618, 2.824], [1.34, 5.532, 1.301], [5.985, 6.763, 0.215], [9.027, 3.778, 0.464], [0.696, 9.057, 8.44], [8.054, 9.148, 1.048], [0.388, 6.945, 6.736]], "Si": [[0.139, 9.33, 2.153], [6.645, 0.798, 1.67], [7.572, 7.297, 0.98], [2.7, 0.399, 5.869], [8.682, 2.702, 3.126], [7.128, 8.261, 3.804], [0.201, 2.913, 8.217]]}}, "run_times": ["melt and quenches on learned NEPs in LAMMPS, and an anneal on PET-MAD-S 1.6, 6 runs (98 to 102 atoms): 5,452 to 5,950 s each on 4 vCPUs (AMD EPYC).", "r²SCAN+rVV10 relaxation in VASP, 6 runs (98 to 102 atoms): 224 to 783 s each on 16 vCPUs (AMD EPYC, Intel Xeon).", "r²SCAN response to a field in VASP, 4 runs (98 to 102 atoms): 476 to 787 s each on 16 vCPUs (AMD EPYC, Intel Xeon).", "r²SCAN+rVV10 force constants in VASP, 3 runs (98 to 102 atoms): 371 to 500 s each on 16 vCPUs (AMD EPYC).", "r²SCAN+rVV10 elastic constants in VASP, 6 runs (98 to 102 atoms): 410 to 1,063 s each on 16 vCPUs (AMD EPYC, Intel Xeon).", "HSE06 levels in VASP, 4 runs (98 to 102 atoms): 41 to 58 s each on 16 vCPUs (AMD EPYC, Intel Xeon).", "r²SCAN optical spectrum in VASP, 4 runs (98 to 102 atoms): 190 to 253 s each on 16 vCPUs (AMD EPYC, Intel Xeon).", "r²SCAN+rVV10 force constants in VASP, with no result: 300 s on 16 vCPUs (AMD EPYC)."]}